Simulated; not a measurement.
{"formula": "C15H20O2", "space_group": "Cc", "property": "effective masses", "method": {"name": "r²SCAN+rVV10 without spin–orbit coupling or phonons, as the bare bands' conductivity masses, averaged over each edge's carriers at 300 K", "program": "The DFT code and BoltzTraP2 26.3.1"}, "notes": ["A carrier's mass is the harmonic mean over directions.", "The distance to the next band is the least at one k-point, among the states within 0.1 eV of the edge.", "A density-of-states mass gives the effective density of states at 300 K, and can lie under the conductivity mass where a band isn't parabolic.", "Values are capped at 50 mₑ. A heavier mass is only rough, and the interpolation's noise can make it far too light.", "Coordinates of k are in the reciprocal axes of the conventional cell.", "The remaining notes are on the crystal's structure and ground state.", "In a crystal of molecules, the gap in r²SCAN+rVV10 was typically 35 to 45% narrower than by G₀W₀ in our tests."], "caution": "Some of these results are doubtful; see the notes after them.", "structure": {"cell": {"a": 7.73, "b": 21.056, "c": 8.584, "beta": 111.99}, "sites": [["C", "4a", 0, 0.0215, 0], ["C", "4a", 0.005, 0.2584, 0.1763], ["C", "4a", 0.0368, 0.3894, 0.659], ["C", "4a", 0.072, 0.4313, 0.081], ["C", "4a", 0.0755, 0.3135, 0.1327], ["C", "4a", 0.084, 0.0431, 0.4942], ["C", "4a", 0.095, 0.1727, 0.7654], ["C", "4a", 0.1079, 0.1967, 0.1956], ["C", "4a", 0.1102, 0.3289, 0.6101], ["C", "4a", 0.2362, 0.0616, 0.6565], ["C", "4a", 0.2536, 0.179, 0.7056], ["C", "4a", 0.2635, 0.2971, 0.7521], ["C", "4a", 0.3283, 0.1247, 0.6606], ["C", "4a", 0.3412, 0.2373, 0.7091], ["C", "4a", 0.4896, 0.1277, 0.6235], ["H", "4a", -0.0137, 0.1412, 0.6851], ["H", "4a", 0.0169, 0.1579, 0.1268], ["H", "4a", 0.001, 0.2931, 0.5543], ["H", "4a", 0.0303, 0.2182, 0.7715], ["H", "4a", 0.11, 0.0572, 0.0447], ["H", "4a", 0.1113, 0.4649, 0.1856], ["H", "4a", 0.1463, 0.1524, 0.8918], ["H", "4a", 0.1452, 0.0443, 0.3977], ["H", "4a", 0.151, 0.4224, 0.7209], ["H", "4a", 0.1676, 0.1824, 0.3278], ["H", "4a", 0.1642, 0.3372, 0.5102], ["H", "4a", 0.2002, 0.3107, 0.1037], ["H", "4a", 0.1953, 0.4197, 0.0538], ["H", "4a", 0.2215, 0.201, 0.1503], ["H", "4a", 0.4037, 0.4643, 0.3754], ["H", "4a", 0.4244, 0.4783, 0.5851], ["H", "4a", 0.438, 0.087, 0.0483], ["H", "4a", 0.4737, 0.0438, 0.4722], ["H", "4a", 0.4689, 0.1203, 0.2474], ["H", "4a", 0.4802, 0.4185, 0.9592], ["O", "4a", 0.2866, 0.0274, 0.78], ["O", "4a", 0.3268, 0.3188, 0.894]], "relaxed_in": "r²SCAN+rVV10", "starting_structure": "a measured one from the Crystallography Open Database"}, "values": {"electron_mass_mₑ": 16, "electron_masses_by_direction_mₑ": {"along [10−1]": 7.6, "along b": 38, "at 6° from [101]": 39}, "electron_density_of_states_mass_mₑ": 12, "effective_density_of_conduction_states_at_300_K_per_cm3": 1e+21, "conduction_bottom_at": "near k = (0.33, 0, 0.25)", "distance_to_the_next_conduction_band_eV": 0.0, "hole_mass_mₑ": 12, "hole_masses_by_direction_mₑ": {"at 6° from [101]": 6.7, "along b": 11, "at 12° from [10−1]": "over 50"}, "hole_density_of_states_mass_mₑ": 7.9, "effective_density_of_valence_states_at_300_K_per_cm3": 5.6e+20, "valence_top_at": "zone-boundary point k = (0, 1, 0)", "distance_to_the_next_valence_band_eV": 0.0}, "ground_state": {"method": "r²SCAN+rVV10", "program": "dft", "energy_above_hull_meV_per_atom": 126, "magnetic_order": "none"}, "notes_on_the_results": {"notes": ["Holes, whose edge lies at the zone-boundary point k = (0, 1, 0): 6.72 mₑ at 6° from [101], 11.0 along b and 53 at 12° from [10−1], with a harmonic mean of 11.6. Their density-of-states mass, with all bands and valleys, is 7.90 mₑ. At the edge's own wavevector, the next band lies 0.14 eV lower. Among the states within 0.1 eV of the edge, that vertical distance falls to zero.", "HSE06 puts the valence top at zone-boundary point k = (0.5, 0.5, −0.5), so the holes' masses may differ from these.", "The remaining notes are on the crystal's structure and ground state.", "Its volume ends 6% smaller than in the measured structure from which it began. The calculation leaves out thermal and zero-point expansion."], "on_the_method": {"known_error": "We have no test on crystals of molecules or on bands as narrow as its electrons' and holes', whose masses depend strongly on the functional, and whose real carriers often hop as small polarons."}}, "run_times": {"this_property": ["r²SCAN+rVV10 single point with band energies, 6 runs (74 atoms, 20 k-points): from 8 s (bands at 1 k-point) to 84 s (bands at 320 k-points) on 16 vCPUs, summing to 4.7 min.", "BoltzTraP2, band interpolation and Boltzmann transport (74 atoms, 10 bands, 217 irreducible k-points): 4 s on 4 vCPUs (AMD EPYC).", "Together these used 75 vCPU-minutes."]}}